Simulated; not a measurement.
{"material": "amorphous Ge₃₀P₁₀Se₄₂Te₁₈", "nominal_atomic_percent": {"Ge": 30.0, "P": 10.0, "Se": 42.0, "Te": 18.0}, "how_its_cells_were_made": "A learned potential (a NEP) cooled 6 melts of about 100 atoms (starting temperature 1200 K) at 0.7 K/ps, under 0.3 GPa, and another, PET-MAD, annealed them. VASP, in r²SCAN+rVV10 without spin, then relaxed each glass's atoms and volume at 0 K. The melts were cooled under a load, which was chosen to bring six trial glasses near their measured densities. So fast a quench leaves more disorder than a real glass has, and the composition may really crystallise or unmix.", "cell": "Number 5 of 6. One cell's values scatter about the glass's.", "atoms_in_the_cell": {"Ge": 30, "P": 10, "Se": 42, "Te": 18}, "structure": {"method": "A learned potential's quench, last relaxed in r²SCAN+rVV10 by our DFT code.", "cubic_cell_side_angstrom": 14.203, "positions_angstrom": {"Ge": [[0.86, 12.01, 0.89], [7.09, 6.61, 12.3], [7.89, 2.25, 11.33], [1.44, 6.18, 10.34], [4.5, 13.59, 1.84], [3.5, 9.54, 10.9], [6.48, 8.02, 7.92], [3.26, 11.3, 4.24], [11.98, 1.84, 4.28], [11.74, 13.15, 0.62], [3.82, 7.03, 0.08], [0.65, 9.92, 8.65], [13.04, 6.94, 8.18], [0.54, 9.44, 12.65], [8.76, 1.01, 5.5], [12.88, 2.13, 13.51], [6.96, 7.89, 1.85], [10.31, 7.09, 2.82], [6.26, 2.46, 4.24], [12.35, 7.14, 12.49], [5.92, 4.79, 1.21], [8.57, 13.09, 10.34], [10.49, 4.7, 12.37], [13.83, 3.51, 2.54], [1.36, 1.0, 9.35], [6.07, 4.96, 8.82], [7.62, 10.31, 3.98], [14.18, 10.88, 6.27], [12.67, 14.16, 7.41], [6.17, 13.72, 13.06]], "P": [[5.95, 2.52, 1.86], [9.59, 10.65, 2.58], [3.63, 10.34, 7.43], [12.96, 6.28, 5.07], [3.8, 4.52, 8.41], [10.6, 13.0, 7.21], [9.41, 0.69, 7.77], [3.24, 4.62, 10.57], [10.83, 6.44, 10.74], [3.91, 2.45, 7.58]], "Se": [[11.51, 3.87, 3.1], [11.25, 1.28, 0.8], [7.08, 5.9, 6.91], [12.36, 9.35, 13.26], [13.77, 5.08, 9.46], [12.0, 3.08, 11.52], [1.64, 2.21, 7.3], [8.5, 3.64, 13.15], [12.95, 12.0, 2.26], [4.12, 12.8, 13.69], [1.5, 9.77, 4.74], [2.23, 12.98, 2.84], [0.45, 7.02, 6.44], [7.42, 13.94, 8.47], [10.42, 0.04, 4.05], [5.61, 6.99, 10.07], [4.0, 12.3, 6.26], [5.72, 1.43, 11.71], [1.13, 5.0, 3.55], [4.72, 8.6, 6.39], [7.09, 11.9, 11.76], [0.21, 3.68, 0.26], [2.89, 13.4, 9.44], [4.83, 4.87, 13.33], [8.4, 3.3, 4.97], [0.68, 6.86, 12.58], [14.13, 1.33, 3.43], [12.72, 12.73, 12.69], [12.88, 8.86, 9.58], [4.96, 10.71, 9.24], [1.61, 9.66, 0.65], [8.07, 5.77, 1.15], [0.32, 13.23, 6.19], [7.96, 3.57, 9.33], [13.33, 0.26, 9.69], [12.02, 10.2, 6.06], [11.44, 5.81, 0.05], [4.69, 6.41, 2.45], [9.65, 0.66, 11.43], [2.3, 8.07, 9.01], [9.57, 8.84, 1.2], [6.6, 0.18, 4.91]], "Te": [[0.73, 7.12, 2.1], [7.65, 11.47, 6.3], [3.58, 2.0, 1.57], [7.64, 0.26, 0.98], [4.13, 3.53, 5.31], [9.19, 8.24, 11.23], [0.38, 0.21, 13.23], [8.37, 7.9, 4.58], [1.98, 2.62, 11.36], [12.72, 8.42, 3.64], [9.28, 12.07, 0.48], [8.54, 9.63, 8.32], [10.67, 11.8, 9.42], [5.9, 8.73, 13.46], [1.46, 11.52, 10.72], [5.23, 10.28, 2.76], [11.01, 6.36, 6.74], [12.19, 2.45, 6.77]]}}, "density": {"method": "The volume that VASP's r²SCAN+rVV10 gave after the learned potential's quench.", "known_error": "It was about 4% under the measured density in 32 chalcogenide glasses and films.", "g_per_cm3": 4.7}, "thermal_conductivity": {"method": "Calculated by the harmonic theory of Allen and Feldman, in r²SCAN+rVV10 without spin, by our plane-wave PAW DFT code. That relaxed the cell's atoms again at its volume, to 0.003 eV/Å, and found its force constants by perturbation theory, at 300 eV and Γ. They were interpolated to 4×4×4 wavevectors, with the long-ranged forces of the Born charges. A mode's diffusivity sums its couplings to the others by the heat flux, and we gave that sum's delta function a Gaussian's standard deviation of 0.39 meV, which is four spacings of the lower half of the modes. The modes have Bose–Einstein statistics, and the structure is frozen at every temperature. Anharmonicity, the long free paths of sound waves, any electrons' heat and a film's interfaces are left out.", "known_error": "It usually reads low, and it failed its check on changes. For about 35 chalcogenide glasses and films at room temperature, it gave a median of about 0.75 of the measured value, and 0.6 to 1.15 for eight in ten. Most bulk selenides read about 0.7, as did Ge₂Sb₂Te₅, the best-measured film, while one laboratory's films and two Te-rich glasses mostly read high. It followed the changes among bulk Ge–Ga–Se glasses, but among like tellurides it did worse than assuming none. Other temperatures are unchecked, and many such glasses soften or crystallise below 600 K.", "at_300_k_w_per_m_k": 0.163, "along_x_y_and_z_at_300_k_w_per_m_k": [0.144, 0.176, 0.169], "by_temperature_w_per_m_k": {"100 K": 0.147, "150 K": 0.156, "200 K": 0.16, "250 K": 0.162, "300 K": 0.163, "400 K": 0.164, "500 K": 0.165, "600 K": 0.165}}, "dielectric_response": {"method": "Perturbation theory in r²SCAN+rVV10 by our DFT code, on one shifted k-point, with the ions' part from the harmonic modes at Γ. One soft mode can dominate that part in a cell.", "known_error": "These weren't checked against measurements, and defect levels in a quenched cell's gap can inflate them. In 99 chalcogenide cells the electronic constant was a median 6% above that of a method in VASP, and the static one 9%. In this cell, the program warned that the k-points may be too few for this response.", "electronic_dielectric_constant": 11.0, "static_dielectric_constant": 20.9, "mean_born_charges_e": {"Ge": 2.43, "P": 0.33, "Se": -1.62, "Te": -0.46}}, "run_times": ["r²SCAN+rVV10 relaxation, perturbation theory with a field and Allen–Feldman sums in our DFT code (100 atoms): 906 s on 16 vCPUs (AMD EPYC)."]}